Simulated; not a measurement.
{"reaction": "Rh(thd)(CO)2 → Rh(CO)2 + thd", "what": "Loss of thd from dicarbonyl(2,2,6,6-tetramethyl-3,5-heptanedionato)rhodium as a radical, in the gas", "ligands": {"thd": "2,2,6,6-tetramethyl-3,5-heptanedionato", "CO": "carbonyl"}, "about": "Each species is calculated as one uncharged molecule in vacuum, in its lowest form found, whatever its form in a real solid, liquid or vapour. Molecules are chosen to fill series, and some have never been made.", "series": ["Loss of X from Rh(CO)2X as a radical, in the gas"], "method": {"program": "The DFT code, in Gaussian basis sets, with all electrons and scalar relativity (X2C).", "structures": "Shapes, conformers and spins were searched with the learned potential OrbMol-v2. The lowest few of each spin were then relaxed in PBE0-D3(BJ), which also gave the harmonic vibrations. That used x2c-TZVPPall on C and H, and the energies' basis on other atoms.", "energies": "Single points on those structures, each with a search for lower electronic states, in x2c-TZVPPall (quadruple zeta from K on) with added diffuse functions, and with no counterpoise correction. Open shells are unrestricted, and so is a singlet where that lowers it. Each species has the spin that is lowest in ωB97M-V, which is the main method. ωB97M(2) is a double hybrid. Its second-order term can fail badly for a partly filled d shell, above all in the first row.", "CCSD(T)": "On restricted Hartree–Fock orbitals, in x2c-TZVPPall, plus MP2's change on going to x2c-QZVPPall with added diffuse functions. Hf to Hg instead have cc-pwCVTZ-PP and cc-pwCVQZ-PP, with core potentials. The valence is correlated, with any shells just under it, and the rest is frozen. It isn't extrapolated to a complete basis.", "thermal_terms": "An ideal gas at 1 bar, of rigid rotors with PBE0-D3(BJ)'s unscaled harmonic vibrations. The entropy of modes under about 100 cm⁻¹ is damped by Grimme's formula. Only one conformer counts, so entropies and free energies of floppy molecules are rough. All the methods share these terms, and the spin–orbit shift.", "charges_and_bond_orders": "Intrinsic charges and spin populations come from the DFT code's own form of intrinsic atomic orbitals, and bond orders are Wiberg–Mayer indices in similar orbitals.", "spin_orbit_coupling": "Its shift is that of self-consistent two-component PBE0, in a triple-zeta basis with spin–orbit core potentials on heavy atoms. A light degenerate radical has its first-order lowering instead, and a free F, Cl or Br atom has its hydride's shift plus that lowering (an atom's from the DFT code's built-in PBE atom)."}, "check_against_measurements": "This reaction counts as unchecked, as the check had too few cases like it. On 30 measured transition metals' bond enthalpies (nearly all to F, Cl or methyl, and none of them to Zr or Hf), ωB97M-V is off by a mean of 18 kJ/mol (4.8%), and passes the marks that were set beforehand.", "check_of_the_search": "Of 139 random reactions that were searched again, with 2.5 times the effort and other random starts, 0 of 263 species and 2 of 32 saddles came out over 4 kJ/mol lower. The largest fall in a barrier was 41 kJ/mol (13%). The reaction enthalpies moved by a mean of 0.1 kJ/mol (0.04%). That leaves out 1 whose repeat hadn't ended.", "products_less_reactants": {"enthalpy_at_298_K_kJ_per_mol": {"ωB97M-V": 411.5, "PBE0-D3(BJ)": 406.2, "r²SCAN-D4": 419.7, "ωB97M(2)": 442.1, "CCSD(T)": 433.8}, "agreement": "The 5 values agree on its sign. They span 36 kJ/mol, or 9% of ωB97M-V's.", "its_parts_kJ_per_mol": {"ωB97M-V electronic energy": 426.4, "spin–orbit shift": -0.2, "PBE0-D3(BJ) zero-point energy": -18.4, "heating to 298 K": 3.7}, "PBE0-D3(BJ)_entropy_at_298_K_J_per_mol_K": 242, "ωB97M-V_Gibbs_energy_at_1_bar_kJ_per_mol": {"298 K": 339, "500 K": 288, "700 K": 238}, "D3(BJ)_dispersion's_part_of_PBE0's_value_kJ_per_mol": 14.5}, "the_broken_bond_in_PBE0-D3(BJ)": {"ligand": "thd", "binds": "by 2 of its 2 possible donor atoms", "distances_Å": {"Rh–O": [2.017, 2.018]}, "sum_of_those_bonds'_orders": 0.64, "ligand's_intrinsic_charge_e": -0.5, "ligand's_Bader_charge_e": -0.59, "electronic_energy_to_part_the_unrelaxed_fragments_kJ_per_mol": 496, "their_relaxation_afterwards_kJ_per_mol": {"the rest": -25, "the ligand": -50}}, "ceilings_on_the_rate": {"method": "A rough ceiling, as no path was searched: the equilibrium constant, times the rate at which the two products would rejoin if every collision of hard spheres 5 Å across did so, and at most kT/h. A barrier to rejoining, a change of spin or the need to line up makes the real rate lower, perhaps by powers of ten. It's the forward rate alone, in the high-pressure limit, so a small molecule at a reactor's pressure can be far slower, and a surface far faster. The rates aren't checked against measurements, and an error of 10 kJ/mol changes one 8-fold at 300 °C. The methods share their entropies, whose error can be tenfold too, and isn't in the spread.", "200 °C": {"log10_of_the_rate_per_s": {"ωB97M-V": -23.0, "PBE0-D3(BJ)": -22.4, "r²SCAN-D4": -23.9, "ωB97M(2)": -26.4, "CCSD(T)": -25.4}, "spread_across_methods_in_powers_of_ten": 4.0, "in_ωB97M-V": {"set_by": "the products' parting", "ΔH_kJ_per_mol": 411, "log10_of_the_prefactor_of_exp(−ΔH/RT)_per_s": 22.4}}, "300 °C": {"log10_of_the_rate_per_s": {"ωB97M-V": -15.0, "PBE0-D3(BJ)": -14.5, "r²SCAN-D4": -15.8, "ωB97M(2)": -17.8, "CCSD(T)": -17.1}, "spread_across_methods_in_powers_of_ten": 3.3, "in_ωB97M-V": {"set_by": "the products' parting", "ΔH_kJ_per_mol": 411, "log10_of_the_prefactor_of_exp(−ΔH/RT)_per_s": 22.4}}, "400 °C": {"log10_of_the_rate_per_s": {"ωB97M-V": -9.4, "PBE0-D3(BJ)": -9.0, "r²SCAN-D4": -10.1, "ωB97M(2)": -11.8, "CCSD(T)": -11.2}, "spread_across_methods_in_powers_of_ten": 2.8, "in_ωB97M-V": {"set_by": "the products' parting", "ΔH_kJ_per_mol": 410, "log10_of_the_prefactor_of_exp(−ΔH/RT)_per_s": 22.4}}}, "species": [{"species": "Rh(thd)(CO)2", "name": "dicarbonyl(2,2,6,6-tetramethyl-3,5-heptanedionato)rhodium", "formula": "C13H19O4Rh", "spin": "singlet", "spins_tried": ["singlet", "triplet"], "starts_relaxed": {"by the learned potential": 42, "by DFT, until clearly higher": 4}, "in_PBE0-D3(BJ)": {"bonds_to_the_centre": [{"ligand": "thd", "count": 1, "binds": "by 2 of its 2 possible donor atoms", "distances_Å": {"Rh–O": [2.017, 2.018]}, "sum_of_those_bonds'_orders": 0.64, "ligand's_intrinsic_charge_e": -0.5}, {"ligand": "CO", "count": 2, "distances_Å": {"Rh–C": 1.838}, "bond_order": 1.04, "relaxed_force_constant_N_per_m": 338, "ligand's_intrinsic_charge_e": -0.01}], "angles_degrees": {"C–Rh–C": [89], "C–Rh–O": [91, 180], "O–Rh–O": [89]}, "centre's_charge_e": {"intrinsic": 0.52, "Bader": 0.75}, "dipole_moment_D": 3.14, "highest_filled_level_eV": -6.8, "orbital_gap_eV": 5.41, "zero_point_energy_kJ_per_mol": 789.2, "entropy_at_298_K_J_per_mol_K": 606, "strongest_harmonic_infrared_bands_[cm⁻¹,km/mol]": [[1574, 508], [1630, 492], [2111, 857], [2175, 810], [3124, 196]], "atoms_Å": "Rh 0.000 0.000 0.000; C 0.873 -4.351 -1.585; C 0.103 -3.469 -2.572; C -0.922 -4.320 -3.310; C 1.078 -2.863 -3.585; C -0.512 -2.318 -1.779; O 0.343 -1.612 -1.164; C -1.891 -2.108 -1.765; C -2.543 -1.086 -1.074; C -4.063 -0.943 -1.126; C -4.376 0.444 -1.695; C -4.748 -2.002 -1.979; C -4.585 -1.036 0.311; O -1.974 -0.206 -0.360; H 1.371 -5.160 -2.123; H 0.200 -4.797 -0.849; H 1.626 -3.770 -1.054; H -1.484 -3.737 -4.043; H -1.629 -4.792 -2.625; H -0.405 -5.116 -3.849; H 1.834 -2.261 -3.083; H 0.554 -2.229 -4.304; H 1.578 -3.661 -4.139; H -2.500 -2.786 -2.333; H -4.014 0.538 -2.721; H -5.456 0.605 -1.701; H -3.910 1.224 -1.094; H -5.826 -1.830 -1.963; H -4.423 -1.959 -3.020; H -4.569 -3.009 -1.599; H -5.666 -0.886 0.320; H -4.374 -2.017 0.742; H -4.122 -0.277 0.941; C -0.316 1.468 1.060; O -0.520 2.376 1.714; C 1.800 0.184 0.325; O 2.915 0.291 0.520"}}, {"species": "Rh(CO)2", "name": "dicarbonylrhodium", "formula": "C2O2Rh", "spin": "doublet", "⟨S²⟩_in_ωB97M-V": 0.756, "starts_relaxed": {"by the learned potential": 16, "by DFT, until clearly higher": 6}, "in_PBE0-D3(BJ)": {"bonds_to_the_centre": [{"ligand": "CO", "count": 2, "distances_Å": {"Rh–C": 1.852}, "bond_order": 1.1, "relaxed_force_constant_N_per_m": 277, "ligand's_intrinsic_charge_e": -0.1}], "angles_degrees": {"C–Rh–C": [100]}, "centre's_charge_e": {"intrinsic": 0.19, "Bader": 0.28}, "centre's_intrinsic_spin_population": 0.61, "dipole_moment_D": 2.75, "highest_filled_level_eV": -6.34, "orbital_gap_eV": 3.27, "zero_point_energy_kJ_per_mol": 40.0, "entropy_at_298_K_J_per_mol_K": 326, "strongest_harmonic_infrared_bands_[cm⁻¹,km/mol]": [[301, 4], [458, 61], [483, 5], [2065, 1310], [2124, 434]], "atoms_Å": "Rh 0.000 0.000 0.000; C 1.160 1.246 -0.731; O 1.948 2.029 -0.992; C 0.567 0.034 1.763; O 1.051 0.195 2.785"}}, {"species": "thd", "name": "the neutral radical of the 2,2,6,6-tetramethyl-3,5-heptanedionato ligand", "formula": "C11H19O2", "smiles": "CC(C)(C)C(=O)C=C([O])C(C)(C)C", "spin": "doublet", "⟨S²⟩_in_ωB97M-V": 0.768}], "run_times": ["search over shapes, conformers and spins, with the learned potential OrbMol-v2, 3 runs (5 to 37 atoms): 16 to 569 s each on 4 vCPUs (AMD EPYC).", "PBE0-D3(BJ) relaxations and vibrations, in the DFT code, 2 runs (32 to 37 atoms): 229 to 891 s each on 16 vCPUs (AMD EPYC).", "single points in four functionals, with PBE0's charges and bond orders, in the DFT code, 2 runs (32 to 37 atoms): 104 to 388 s each on 16 vCPUs (AMD EPYC).", "PBE0-D3(BJ) relaxations and vibrations, in the DFT code (5 atoms): 636 s on 4 vCPUs (AMD EPYC).", "single points in four functionals, with PBE0's charges and bond orders, in the DFT code (5 atoms): 73 s on 4 vCPUs (AMD EPYC).", "PBE0 single points without and with spin–orbit coupling, in the DFT code (37 atoms): 36 s on 16 vCPUs (AMD EPYC).", "CCSD(T) in a triple-zeta basis, and MP2 in a quadruple-zeta one, in the DFT code, 2 runs (32 to 37 atoms): 175 to 243 s each on one H200.", "PBE0 single points without and with spin–orbit coupling, in the DFT code (5 atoms): 27 s on 4 vCPUs (AMD EPYC).", "CCSD(T) in a triple-zeta basis, and MP2 in a quadruple-zeta one, in the DFT code (5 atoms): 133 s on 8 vCPUs (AMD EPYC).", "PBE0 single points without and with spin–orbit coupling, in the DFT code (32 atoms): 446 s on 8 vCPUs (AMD EPYC).", "PBE0-D3(BJ) single points of the two unrelaxed fragments, in the DFT code (32 atoms): 27 s on 16 vCPUs (AMD EPYC)."]}